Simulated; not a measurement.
{"formula": "LiNbO3", "space_group": "R3c", "property": "core-level shift in X-ray photoemission", "of": {"line": "Nb 3d", "reference": "niobium, in space group 229"}, "method": {"name": "r²SCAN without spin–orbit coupling, with a core electron taken out of one atom in a supercell of 80 atoms, and the valence electrons relaxed (ΔSCF). Our own script subtracts the reference crystal's result", "program": "VASP 6.6.1, with our DFT code and pydefect 0.10.1 for a charged supercell's images", "known_error": "In our tests on 16 lines of oxides with a gap, 11 shifts were 0.4 to 1.5 eV above the measured ones, by 1.1 on average, and the others, which were Ti's and those of the narrow-gap Bi₂O₂Se, were up to 0.8 below them."}, "notes": ["The hole leaves the supercell charged. The screening part includes a correction of +0.45 eV for its periodic images, with the electrons' permittivity of 4.7 to 5.0 that our DFT code gives in r²SCAN.", "Counted from the valence band's top, as the known error's measurements of such crystals are too, a shift tells as much of that top as of the atom's charge. Counted from the Fermi level, as most spectra are, the line would lie higher by up to that top's real distance from the conduction band. The top is r²SCAN's, whose error differs between kinds of state, so a small shift between two crystals with unlike tops may be the functional's.", "A positive shift is a higher binding energy than the reference's. The initial-state part is from the level's depth in the ground state, and the screening part is positive where the hole is screened less well than in the reference. Satellites, vibrations and surfaces are left out.", "The level's depth is from the crystal's own cell, and the screening part from two runs of the supercell with the same settings, with the hole and without. There the hole's atom is a species of its own, and the others may have softer PAW files.", "The reference was calculated at its measured structure.", "The remaining notes are on the crystal's structure and ground state.", "In a wide-gap oxide of Ti, V, Nb, Ta, Mo or W, the gap in r²SCAN is typically 0 to 15% below the measured edge of absorption, by our tests."], "structure": {"cell": {"a": 5.137, "c": 13.885}, "sites": [["Li", "6a", 0, 0, 0], ["Nb", "6a", 0, 0, 0.2178], ["O", "18b", 0.0448, 0.3436, 0.2808]], "relaxed_in": "r²SCAN", "starting_structure": "a measured one from the Crystallography Open Database"}, "values": {"binding_energy_from_the_valence_band_top_eV": 204.35, "binding_energy_shift_eV": 2.05, "initial_state_part_eV": 0.2, "screening_part_eV": 1.85, "counted_from": "the valence band's top", "reference_counted_from": "the Fermi level"}, "ground_state": {"method": "r²SCAN", "program": "our DFT code", "energy_above_hull_meV_per_atom": 0, "magnetic_order": "none"}, "run_times": {"this_property": ["Our DFT code, r²SCAN DFPT permittivity and Born charges with their ground state (10 atoms, 108 k-points, 108-point k-mesh for the density and further k-points of its own for the field's response): 10 s on 4 vCPUs (AMD EPYC).", "pydefect, image-charge correction: 3 s on 4 vCPUs (Intel Xeon).", "Its runs, timed or not, include those on its reference."]}}